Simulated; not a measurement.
{"formula": "NaTl3(SeO4)2", "space_group": "P-3m1", "property": "Bader charges", "method": {"name": "r²SCAN, with Bader's analysis of the density", "program": "our DFT code", "known_error": "In our tests on over 100 crystals, our DFT code's and VASP's mean charges of an element differed by 0.01 e in the median, and by about 0.3 e at most, in perchlorates, where our DFT code's match a calculation with all the electrons."}, "notes": ["A Bader charge is not an oxidation state: in a salt it's usually smaller, and in an alloy it also counts how the atoms share the space.", "Our own script averages the atoms' charges, and gives any maximum of the density on a bond between two like atoms of a non-metal or metalloid to those atoms.", "The values leave out spin–orbit coupling.", "The remaining notes are on the crystal's structure and ground state.", "The gap in r²SCAN is typically 20 to 30% too narrow, by our tests.", "With spin–orbit coupling a gap in r²SCAN is usually too narrow, so it needn't be nearer the real one than the gap without."], "values": {"mean_charges_e": {"Na": 0.91, "Tl": 0.83, "Se": 2.93, "O": -1.16}, "mean_basin_volumes_Å3": {"Na": 8.7, "Tl": 27.8, "Se": 8.1, "O": 16.3}}, "structure": {"cell": {"a": 5.971, "c": 7.721}, "sites": [["Na", "1a", 0, 0, 0], ["Tl", "1b", 0, 0, 0.5], ["Tl", "2d", "1/3", "2/3", 0.1763], ["Se", "2d", "1/3", "2/3", 0.727], ["O", "2d", "1/3", "2/3", 0.5152], ["O", "6i", 0.1832, 0.8168, 0.802]], "relaxed_in": "r²SCAN", "starting_structure": "a calculated one, made by putting other elements into a structure from the Materials Project or the Crystallography Open Database and relaxing it with the learned potential PET-OMat"}, "ground_state": {"method": "r²SCAN", "program": "our DFT code", "energy_above_hull_meV_per_atom": 4, "magnetic_order": "none"}, "run_times": {"this_property": ["Our DFT code, r²SCAN single point with Bader charges (14 atoms, 240 k-points): 34 s on 4 vCPUs (Intel Xeon)."]}}